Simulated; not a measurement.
{"formula": "Li4MgGa", "space_group": "P6/mmm", "property": "Bader charges", "method": {"name": "r²SCAN, with Bader's analysis of the density", "program": "our DFT code", "known_error": "In our tests on over 100 crystals, our DFT code's and VASP's mean charges of an element differed by 0.01 e in the median, and by about 0.3 e at most, in perchlorates, where our DFT code's match a calculation with all the electrons."}, "notes": ["A Bader charge is not an oxidation state: in a salt it's usually smaller, and in an alloy it also counts how the atoms share the space.", "Our own script averages the atoms' charges, and gives any maximum of the density on a bond between two like atoms of a non-metal or metalloid to those atoms.", "Electrons between the atoms, as in an electride, count as an atom's unless the density has a maximum there."], "values": {"mean_charges_e": {"Li": 0.83, "Mg": -0.07, "Ga": -3.25}, "mean_basin_volumes_Å3": {"Li": 4.1, "Mg": 29.7, "Ga": 56.8}}, "structure": {"cell": {"a": 4.602, "c": 5.603}, "sites": [["Li", "4h", "1/3", "2/3", 0.2757], ["Mg", "1a", 0, 0, 0], ["Ga", "1b", 0, 0, 0.5]], "relaxed_in": "r²SCAN", "starting_structure": "a calculated one from the Alexandria database"}, "ground_state": {"method": "r²SCAN", "program": "our DFT code", "energy_above_hull_meV_per_atom": 2, "magnetic_order": "none"}, "run_times": {"this_property": ["Our DFT code, r²SCAN single point with Bader charges (6 atoms, 1,089 k-points): 10 s on 4 vCPUs (Intel Xeon)."]}}